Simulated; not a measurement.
{"formula": "SrYAl3O7", "space_group": "Cmm2", "property": "infrared spectrum", "method": {"name": "r²SCAN, from the harmonic vibrations at Γ and the Born charges", "program": "dft", "known_error": "In our tests of r²SCAN on 200 measured infrared and Raman lines of 41 crystals, half of the frequencies were within 1.6% and nine in ten within 7%, soft ones worst, but no intensity was compared with a measurement."}, "notes": ["By symmetry, the optical modes are 13A2, seen in Raman spectra alone; and 20A1 + 18B1 + 18B2, seen in both Raman and infrared spectra.", "Only a few kinds of bond are examined in naming a mode's motion, so it may also stretch others.", "The lines are at their harmonic, transverse frequencies. Stability away from Γ wasn't calculated. Intensities are areas, averaged over directions and for a mole of the formula as it's written. A relative one has the largest as 100, and is null where symmetry forbids the line. Brackets give the direction of the field that is absorbed. Only the main shares of the kinetic energy are given.", "The remaining notes are on the crystal's structure and ground state.", "The gap in r²SCAN is typically 20 to 30% too narrow, by our tests."], "caution": "Some of these results are doubtful; see the notes after them.", "structure": {"cell": {"a": 10.906, "b": 11.109, "c": 5.118}, "sites": [["Sr", "4e", 0, 0.1611, 0], ["Y", "4d", 0.3405, 0, 0.0268], ["Al", "4c", 0.25, 0.25, 0.4998], ["Al", "4d", 0.1498, 0, 0.47], ["Al", "4e", 0, 0.3601, 0.5496], ["O", "2a", 0, 0, 0.3583], ["O", "2b", 0, 0.5, 0.7127], ["O", "4d", 0.1628, 0, 0.8054], ["O", "4e", 0, 0.3746, 0.2106], ["O", "8f", 0.1257, 0.2897, 0.6952], ["O", "8f", 0.2203, 0.122, 0.3034]], "relaxed_in": "r²SCAN", "starting_structure": "a calculated one from the Materials Project"}, "values": {"infrared_active_lines": 56, "strongest_line_cm-1": 760, "its_intensity_km_per_mol": 837, "total_intensity_km_per_mol": 7722, "highest_polar_longitudinal_frequency_cm-1": 976, "lines": [{"frequency_cm-1": 49, "symmetry": "A2", "relative_intensity": null, "raman_active": true, "kinetic_energy": "Y 65%, O 30%"}, {"frequency_cm-1": 59, "symmetry": "B1 (∥ a)", "relative_intensity": 0, "raman_active": true, "kinetic_energy": "O 51%, Y 38%"}, {"frequency_cm-1": 84, "symmetry": "A2", "relative_intensity": null, "raman_active": true, "kinetic_energy": "Sr 88%"}, {"frequency_cm-1": 100, "symmetry": "B2 (∥ b)", "relative_intensity": 0, "raman_active": true, "kinetic_energy": "Sr 68%, O 24%"}, {"frequency_cm-1": 122, "symmetry": "B2 (∥ b)", "relative_intensity": 26, "raman_active": true, "kinetic_energy": "O 44%, Y 31%"}, {"frequency_cm-1": 129, "symmetry": "A1 (∥ c)", "relative_intensity": 0, "raman_active": true, "kinetic_energy": "Sr 71%, Y 24%"}, {"frequency_cm-1": 130, "symmetry": "B1 (∥ a)", "relative_intensity": 18, "raman_active": true, "kinetic_energy": "Sr 71%, O 16%"}, {"frequency_cm-1": 142, "symmetry": "B2 (∥ b)", "relative_intensity": 2, "raman_active": true, "kinetic_energy": "Sr 38%, Y 27%, O 26%"}, {"frequency_cm-1": 168, "symmetry": "A1 (∥ c)", "relative_intensity": 0, "raman_active": true, "kinetic_energy": "Sr 55%, Y 24%"}, {"frequency_cm-1": 174, "symmetry": "B2 (∥ b)", "relative_intensity": 0, "raman_active": true, "kinetic_energy": "Al 40%, O 30%, Sr 29%"}, {"frequency_cm-1": 182, "symmetry": "B1 (∥ a)", "relative_intensity": 13, "raman_active": true, "kinetic_energy": "Y 56%, O 31%"}, {"frequency_cm-1": 187, "symmetry": "B1 (∥ a)", "relative_intensity": 1, "raman_active": true, "kinetic_energy": "Y 36%, O 33%, Al 29%"}, {"frequency_cm-1": 188, "symmetry": "A1 (∥ c)", "relative_intensity": 24, "raman_active": true, "kinetic_energy": "O 49%, Y 26%, Sr 17%"}, {"frequency_cm-1": 190, "symmetry": "A2", "relative_intensity": null, "raman_active": true, "kinetic_energy": "O 61%, Al 20%, Y 19%"}, {"frequency_cm-1": 198, "symmetry": "B1 (∥ a)", "relative_intensity": 2, "raman_active": true, "kinetic_energy": "O 67%, Al 29%"}, {"frequency_cm-1": 209, "symmetry": "A2", "relative_intensity": null, "raman_active": true, "kinetic_energy": "O 68%, Al 24%"}, {"frequency_cm-1": 215, "symmetry": "B2 (∥ b)", "relative_intensity": 8, "raman_active": true, "kinetic_energy": "O 67%, Sr 22%"}, {"frequency_cm-1": 220, "symmetry": "A1 (∥ c)", "relative_intensity": 14, "raman_active": true, "kinetic_energy": "Y 42%, O 26%, Sr 21%"}, {"frequency_cm-1": 231, "symmetry": "A1 (∥ c)", "relative_intensity": 4, "raman_active": true, "kinetic_energy": "O 55%, Al 23%, Y 18%"}, {"frequency_cm-1": 242, "symmetry": "A2", "relative_intensity": null, "raman_active": true, "kinetic_energy": "O 63%, Al 24%"}, {"frequency_cm-1": 250, "symmetry": "B1 (∥ a)", "relative_intensity": 24, "raman_active": true, "kinetic_energy": "O 51%, Y 33%, Al 16%"}, {"frequency_cm-1": 253, "symmetry": "B2 (∥ b)", "relative_intensity": 2, "raman_active": true, "kinetic_energy": "O 58%, Al 28%"}, {"frequency_cm-1": 261, "symmetry": "B2 (∥ b)", "relative_intensity": 7, "raman_active": true, "kinetic_energy": "O 92%"}, {"frequency_cm-1": 262, "symmetry": "A2", "relative_intensity": null, "raman_active": true, "kinetic_energy": "O 87%"}, {"frequency_cm-1": 273, "symmetry": "A1 (∥ c)", "relative_intensity": 1, "raman_active": true, "kinetic_energy": "O 77%, Al 21%"}, {"frequency_cm-1": 288, "symmetry": "A1 (∥ c)", "relative_intensity": 13, "raman_active": true, "kinetic_energy": "O 64%, Y 19%"}, {"frequency_cm-1": 290, "symmetry": "B2 (∥ b)", "relative_intensity": 18, "raman_active": true, "kinetic_energy": "O 76%, Al 19%"}, {"frequency_cm-1": 304, "symmetry": "B1 (∥ a)", "relative_intensity": 14, "raman_active": true, "kinetic_energy": "O 87%"}, {"frequency_cm-1": 309, "symmetry": "A2", "relative_intensity": null, "raman_active": true, "kinetic_energy": "O 76%, Al 23%"}, {"frequency_cm-1": 313, "symmetry": "A1 (∥ c)", "relative_intensity": 9, "raman_active": true, "kinetic_energy": "O 52%, Al 35%"}, {"frequency_cm-1": 328, "symmetry": "B1 (∥ a)", "relative_intensity": 0, "raman_active": true, "kinetic_energy": "O 61%, Al 36%"}, {"frequency_cm-1": 330, "symmetry": "B2 (∥ b)", "relative_intensity": 0, "raman_active": true, "kinetic_energy": "O 62%, Al 36%"}, {"frequency_cm-1": 353, "symmetry": "A1 (∥ c)", "relative_intensity": 0, "raman_active": true, "kinetic_energy": "O 59%, Al 38%"}, {"frequency_cm-1": 363, "symmetry": "B1 (∥ a)", "relative_intensity": 39, "raman_active": true, "kinetic_energy": "O 77%, Al 21%"}, {"frequency_cm-1": 366, "symmetry": "A1 (∥ c)", "relative_intensity": 4, "raman_active": true, "kinetic_energy": "O 85%"}, {"frequency_cm-1": 374, "symmetry": "B2 (∥ b)", "relative_intensity": 71, "raman_active": true, "kinetic_energy": "O 66%, Al 34%"}, {"frequency_cm-1": 386, "symmetry": "A2", "relative_intensity": null, "raman_active": true, "kinetic_energy": "O 62%, Al 35%"}, {"frequency_cm-1": 391, "symmetry": "B1 (∥ a)", "relative_intensity": 43, "raman_active": true, "kinetic_energy": "O 71%, Al 29%"}, {"frequency_cm-1": 398, "symmetry": "A2", "relative_intensity": null, "raman_active": true, "kinetic_energy": "O 68%, Al 31%"}, {"frequency_cm-1": 418, "symmetry": "B1 (∥ a)", "relative_intensity": 7, "raman_active": true, "kinetic_energy": "O 52%, Al 46%"}, {"frequency_cm-1": 433, "symmetry": "A1 (∥ c)", "relative_intensity": 1, "raman_active": true, "kinetic_energy": "O 82%, Al 16%"}, {"frequency_cm-1": 434, "symmetry": "B2 (∥ b)", "relative_intensity": 0, "raman_active": true, "kinetic_energy": "O 61%, Al 37%"}, {"frequency_cm-1": 487, "symmetry": "A1 (∥ c)", "relative_intensity": 0, "raman_active": true, "kinetic_energy": "O 85%"}, {"frequency_cm-1": 497, "symmetry": "B2 (∥ b)", "relative_intensity": 2, "raman_active": true, "kinetic_energy": "O 84%, Al 16%"}, {"frequency_cm-1": 508, "symmetry": "B1 (∥ a)", "relative_intensity": 6, "raman_active": true, "kinetic_energy": "O 91%"}, {"frequency_cm-1": 567, "symmetry": "A2", "relative_intensity": null, "raman_active": true, "kinetic_energy": "O 81%, Al 18%", "motion": "stretches Al–O"}, {"frequency_cm-1": 583, "symmetry": "A1 (∥ c)", "relative_intensity": 6, "raman_active": true, "kinetic_energy": "O 58%, Al 42%"}, {"frequency_cm-1": 611, "symmetry": "A1 (∥ c)", "relative_intensity": 11, "raman_active": true, "kinetic_energy": "O 55%, Al 45%", "motion": "stretches Al–O"}, {"frequency_cm-1": 615, "symmetry": "B2 (∥ b)", "relative_intensity": 7, "raman_active": true, "kinetic_energy": "O 72%, Al 28%", "motion": "stretches Al–O"}, {"frequency_cm-1": 617, "symmetry": "B1 (∥ a)", "relative_intensity": 15, "raman_active": true, "kinetic_energy": "O 66%, Al 34%", "motion": "stretches Al–O"}, {"frequency_cm-1": 621, "symmetry": "A1 (∥ c)", "relative_intensity": 11, "raman_active": true, "kinetic_energy": "O 77%, Al 22%"}, {"frequency_cm-1": 642, "symmetry": "B2 (∥ b)", "relative_intensity": 0, "raman_active": true, "kinetic_energy": "Al 66%, O 34%", "motion": "stretches Al–O"}, {"frequency_cm-1": 655, "symmetry": "A2", "relative_intensity": null, "raman_active": true, "kinetic_energy": "Al 56%, O 44%", "motion": "stretches Al–O"}, {"frequency_cm-1": 687, "symmetry": "A1 (∥ c)", "relative_intensity": 16, "raman_active": true, "kinetic_energy": "Al 51%, O 49%", "motion": "stretches Al–O"}, {"frequency_cm-1": 693, "symmetry": "B1 (∥ a)", "relative_intensity": 0, "raman_active": true, "kinetic_energy": "Al 68%, O 32%", "motion": "stretches Al–O"}, {"frequency_cm-1": 740, "symmetry": "B2 (∥ b)", "relative_intensity": 93, "raman_active": true, "kinetic_energy": "O 70%, Al 30%", "motion": "stretches Al–O"}, {"frequency_cm-1": 754, "symmetry": "B2 (∥ b)", "relative_intensity": 0, "raman_active": true, "kinetic_energy": "O 53%, Al 47%", "motion": "stretches Al–O"}, {"frequency_cm-1": 760, "symmetry": "A1 (∥ c)", "relative_intensity": 100, "raman_active": true, "kinetic_energy": "O 57%, Al 43%", "motion": "stretches Al–O"}, {"frequency_cm-1": 776, "symmetry": "A2", "relative_intensity": null, "raman_active": true, "kinetic_energy": "O 74%, Al 26%", "motion": "stretches Al–O"}, {"frequency_cm-1": 779, "symmetry": "B1 (∥ a)", "relative_intensity": 15, "raman_active": true, "kinetic_energy": "O 65%, Al 34%", "motion": "stretches Al–O"}, {"frequency_cm-1": 792, "symmetry": "A1 (∥ c)", "relative_intensity": 84, "raman_active": true, "kinetic_energy": "O 69%, Al 31%", "motion": "stretches Al–O"}, {"frequency_cm-1": 809, "symmetry": "B1 (∥ a)", "relative_intensity": 28, "raman_active": true, "kinetic_energy": "O 70%, Al 30%", "motion": "stretches Al–O"}, {"frequency_cm-1": 810, "symmetry": "B2 (∥ b)", "relative_intensity": 52, "raman_active": true, "kinetic_energy": "O 74%, Al 26%", "motion": "stretches Al–O"}, {"frequency_cm-1": 824, "symmetry": "A1 (∥ c)", "relative_intensity": 8, "raman_active": true, "kinetic_energy": "O 72%, Al 28%", "motion": "stretches Al–O"}, {"frequency_cm-1": 830, "symmetry": "B1 (∥ a)", "relative_intensity": 69, "raman_active": true, "kinetic_energy": "O 69%, Al 31%", "motion": "stretches Al–O"}, {"frequency_cm-1": 875, "symmetry": "A2", "relative_intensity": null, "raman_active": true, "kinetic_energy": "O 75%, Al 25%", "motion": "stretches Al–O"}, {"frequency_cm-1": 879, "symmetry": "A1 (∥ c)", "relative_intensity": 1, "raman_active": true, "kinetic_energy": "O 80%, Al 19%", "motion": "stretches Al–O"}, {"frequency_cm-1": 905, "symmetry": "B2 (∥ b)", "relative_intensity": 0, "raman_active": true, "kinetic_energy": "O 75%, Al 25%", "motion": "stretches Al–O"}, {"frequency_cm-1": 947, "symmetry": "B1 (∥ a)", "relative_intensity": 28, "raman_active": true, "kinetic_energy": "O 78%, Al 22%", "motion": "stretches Al–O"}]}, "ground_state": {"method": "r²SCAN", "program": "dft", "energy_above_hull_meV_per_atom": 18, "magnetic_order": "none"}, "notes_on_the_results": {"notes": ["The second strongest line, at 740 cm⁻¹, is 93% as strong as the strongest, so a small error could make them change places.", "The Born charges, as means over directions and each element's atoms, are 2.47 for Sr, 3.64 for Y, 2.51 for Al and −1.95 for O. A line's dipole needn't follow from the mean Born charges, since their principal values run from −2.62 to −1.56 for O."]}, "run_times": {"this_property": ["r²SCAN DFPT Γ-point phonons, permittivity and Born charges with their ground state (24 atoms, 32 k-points, further k-points of its own for the field's response): 40 s on 16 vCPUs (AMD EPYC)."]}}